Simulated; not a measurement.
{"formula": "TlFe2PdBr8", "space_group": "Cm", "property": "band gap", "method": {"name": "HSE06, without phonons or spin–orbit coupling", "program": "dft", "known_error": "In our tests on 44 magnetic insulators of 3d metals, HSE06 missed the measured gap, mostly an edge of absorption, by 0.7 eV on average, and was usually too wide."}, "notes": ["The least direct gap is taken within one spin.", "Spin–orbit coupling, which is left out, may narrow this gap.", "In our tests on 202 insulators with thallium, it took 0.15 eV off the gap in the median, and up to 1.0.", "HSE06's band edges were sought on its k-mesh, at points where the ground state's bands lie at or near their edges, and where its own levels pointed to a narrower gap. So a place that symmetry doesn't fix is usually taken from those bands, and is only rough.", "Coordinates of k are in the reciprocal axes of the conventional cell.", "The remaining notes are on the crystal's structure and ground state.", "r²SCAN+U+rVV10 can choose the wrong magnetic order, or give one to a crystal that really has none.", "With a U, an order of the d orbitals can distort a crystal far more than it really does."], "values": {"band_gap_eV": 1.46, "gap_type": "between opposite spins", "valence_top_at": "near k = (0, 0.6, 0.5)", "conduction_bottom_at": "zone-boundary point k = (0.5, 0.5, −0.5)", "least_direct_gap_eV": 1.56, "least_direct_gap_at": "near k = (0, 0.6, 0.5)", "band_gap_with_spin_orbit_eV": null, "sizes_of_the_largest_moments_within_atomic_spheres_μB": {"Fe": 3.87, "Pd": 1.09, "Br": 0.15}}, "structure": {"cell": {"a": 10.63, "b": 7.424, "c": 9.281, "beta": 98.05}, "sites": [["Tl", "2a", 0, 0, 0], ["Fe", "2a", 0.3513, 0, 0.7277], ["Fe", "2a", 0.5893, 0, 0.3005], ["Pd", "2a", 0.9798, 0, 0.5137], ["Br", "2a", 0.2198, 0, 0.4924], ["Br", "2a", 0.2971, 0, 0.9695], ["Br", "2a", 0.6694, 0, 0.0797], ["Br", "2a", 0.7343, 0, 0.5174], ["Br", "4b", 0.0088, 0.2472, 0.7177], ["Br", "4b", 0.4506, 0.2519, 0.3052]], "relaxed_in": "r²SCAN+U+rVV10 (U = 2.5 eV on Fe)", "starting_structure": "a calculated one from the Alexandria database"}, "ground_state": {"method": "r²SCAN+U+rVV10", "program": "dft", "energy_above_hull_meV_per_atom": 98, "band_gap_eV": 0.71, "band_gap_with_spin_orbit_eV": 0.72, "magnetic_order": "ferrimagnetic"}, "notes_on_the_results": {"notes": ["The valence top is in the minority spin, and the conduction bottom in the other.", "HSE06 with spin–orbit coupling isn't set up here for magnets. The change that the coupling makes in r²SCAN+U+rVV10 would leave a gap of 1.46 eV, but what it does to this partly filled shell there needn't hold in HSE06.", "The remaining notes are on the crystal's structure and ground state.", "The crystal's relaxation began in space group C2/m with 12 atoms in the primitive cell, and didn't keep that symmetry."]}, "run_times": {"this_property": ["HSE06 single point with band energies (12 atoms, 24 k-points, bands at 5 k-points, spin-polarised): 1.8 min on 16 vCPUs (Intel Xeon)."]}}